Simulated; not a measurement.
{"formula": "MgPtSbO6", "space_group": "P-31c", "property": "electric field gradients and quadrupole couplings", "method": {"name": "r²SCAN", "program": "dft", "known_error": "In our tests on 74 crystals, none a known magnet or with a U, 83 quadrupole couplings lay typically 10% from the measured ones, but small ones can be far off, and in four salts with nearly degenerate d orbitals Fe's Mössbauer splittings were mostly 1.6 to 3 times too large."}, "notes": ["The gradients are for atoms at rest. Vzz is the tensor's principal value of largest size. A coupling is the size of eQVzz/h, for the isotope's tabulated quadrupole moment Q (Stone, IAEA, INDC(NDS)-0833, 2021).", "Spin–orbit coupling is left out, which can move the gradients at and beside Pt and Sb. In our tests it moved some heavy elements' by next to nothing, and Bi's in Bi₂Se₃ by over half.", "The gradients are those of the magnetic state, whose order, uneven filling of the orbitals or slight distortion can give a site a gradient or an asymmetry that the structure's symmetry forbids. Where it makes a site's atoms differ, the largest is given. An NQR line leaves out the hyperfine field of that order, which would split it.", "The remaining notes are on the crystal's structure and ground state.", "Without a U, r²SCAN can turn an insulating oxide or halide with moments into a metal.", "r²SCAN can give a metal moments that are too large, or that the real one lacks, and can choose the wrong order."], "caution": "Some of these results are doubtful; see the notes after them.", "values": {"sites": {"Mg": {"Vzz_1e21_V_per_m2": 0.11, "asymmetry": 0.04, "isotope": "25Mg", "quadrupole_coupling_size_MHz": 0.506, "highest_NQR_line_MHz": 0.152}, "Pt": {"Vzz_1e21_V_per_m2": null}, "Sb": {"Vzz_1e21_V_per_m2": 7.53, "asymmetry": 0.0, "Vzz_axis": "along c", "isotope": "121Sb", "quadrupole_coupling_size_MHz": 98.8, "highest_NQR_line_MHz": 29.6}, "O": {"Vzz_1e21_V_per_m2": -10.4, "asymmetry": 0.68, "isotope": "17O", "quadrupole_coupling_size_MHz": 6.42, "highest_NQR_line_MHz": 1.79}}}, "structure": {"cell": {"a": 5.17, "c": 8.816}, "sites": [["Mg", "2b", 0, 0, 0], ["Pt", "2c", "1/3", "2/3", 0.25], ["Sb", "2d", "2/3", "1/3", 0.25], ["O", "12i", 0.0019, 0.348, 0.131]], "relaxed_in": "r²SCAN", "starting_structure": "a calculated one from the Alexandria database"}, "ground_state": {"method": "r²SCAN", "program": "dft", "energy_above_hull_meV_per_atom": 85, "magnetic_order": "ferromagnetic"}, "notes_on_the_results": {"notes": ["In 10²¹ V/m², Vzz comes out as +9.0 (asymmetry 0.00) at Pt. That isn't given as a value, since it's what is left of large parts that cancel, on which our codes have disagreed.", "By Löwdin's projections, Sb's p orbital along the axis of Vzz holds 0.56 electrons, and the two across it 0.60 each on average. These counts move charge from anions to cations, so they compare only between sites with like neighbours, and to about 0.03 electron. In our tests an imbalance of under 0.2 electron followed the gradient poorly.", "At Mg and O, a coarser mesh of k-points may change the gradient by up to a quarter, or by 0.04 × 10²¹ V/m² where it is small.", "The remaining notes are on the crystal's structure and ground state.", "Spin–orbit coupling takes the ground state's density of states at the Fermi level from 0.31 to 0.49 per eV per atom.", "Spin–orbit coupling takes the ground state's largest spin moment from 0.24 to 0.16 μB."]}, "run_times": {"this_property": ["r²SCAN single point with electric field gradients, 2 runs (18 atoms, spin-polarised): 46 s (432 k-points) and 88 s (1,008 k-points) on 16 vCPUs (AMD EPYC).", "r²SCAN single point (18 atoms, 432 k-points, spin-polarised): 61 s on 16 vCPUs (AMD EPYC).", "Together these used 52 vCPU-minutes."]}}